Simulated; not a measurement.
{"formula": "La2MnVO6", "space_group": "P2_1/c", "property": "a calculation that gave no result", "of": {"calculation": "spin-polarised G₀W₀", "settings": {"start": "HSE06"}}, "method": {"name": "spin-polarised G₀W₀, for the crystal as relaxed in r²SCAN+U (U = 1.7 eV on Mn and 1 eV on V)", "program": "VASP 6.6.1"}, "notes": ["The remaining notes are on the crystal's structure and ground state.", "In our tests on oxides, the gap in r²SCAN with a U missed measured ones by 0.5 eV on average, and was about as often too wide as too narrow.", "r²SCAN+U can choose the wrong magnetic order, or give one to a crystal that really has none."], "caution": "The crystal's structure or ground state is in some doubt; see the notes after the results.", "structure": {"cell": {"a": 5.587, "b": 5.614, "c": 9.729, "beta": 125.02}, "sites": [["La", "4e", 0.256, 0.0417, 0.7486], ["Mn", "2a", 0, 0, 0], ["V", "2d", 0.5, 0, 0.5], ["O", "4e", 0.1749, 0.0206, 0.2599], ["O", "4e", 0.2614, 0.6968, 0.0437], ["O", "4e", 0.3537, 0.2246, 0.0467]], "relaxed_in": "r²SCAN+U (U = 1.7 eV on Mn and 1 eV on V)", "starting_structure": "a calculated one from the Materials Project"}, "ground_state": {"method": "r²SCAN+U", "program": "our DFT code", "energy_above_hull_meV_per_atom": 0, "magnetic_order": "ferromagnetic", "kind_of_order_is_decided_in_this_method": false}, "notes_on_the_results": {"notes": ["In the starting functional the electrons settled in another magnetic state.", "The remaining notes are on the crystal's structure and ground state.", "The magnetic order is undecided, since the lowest states are too close to rank with confidence.", "The gap depends on the order: in r²SCAN+U and on the same k-points, another state, with opposed spins and no net moment, has a gap that is 0.09 eV wider."]}, "run_times": {"this_calculation": ["VASP, G₀W₀@HSE06 quasiparticle energies with ground states in r²SCAN+U and HSE06 (20 atoms, 2 k-points, 656 bands, 100 eV screening cutoff, spin-polarised): 22 min on 16 vCPUs (AMD EPYC).", "VASP, G₀W₀@HSE06 quasiparticle energies with ground states in r²SCAN+U and HSE06, 2 runs (20 atoms, spin-polarised): 60 min (2×2×2 k-mesh, 640 bands, 100 eV screening cutoff) and 66 min (2 k-points, 2,464 bands, 260 eV screening cutoff) on 32 vCPUs (Intel Xeon).", "VASP, G₀W₀@r²SCAN+U quasiparticle energies with their ground state, 2 runs (20 atoms, 2 k-points, 656 bands, 100 eV screening cutoff, spin-polarised): 8.0 to 8.7 min each on 16 vCPUs.", "VASP, G₀W₀@r²SCAN+U quasiparticle energies with their ground state, 2 runs (20 atoms, 2 k-points, 2,464 bands, 260 eV screening cutoff, spin-polarised): 46 min each on 32 vCPUs.", "Together these used 127 vCPU-hours."]}}